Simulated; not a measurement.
{"formula": "CaPt2Zn5", "space_group": "Immm", "property": "electric field gradients and quadrupole couplings", "method": {"name": "r²SCAN", "program": "dft", "known_error": "These runs use's own PAW data, which differ from the ground state's."}, "notes": ["The gradients are for atoms at rest. Vzz is the tensor's principal value of largest size. A coupling is the size of eQVzz/h, for the isotope's tabulated quadrupole moment Q (Stone, IAEA, INDC(NDS)-0833, 2021). A site's number counts its element's sites in the structure's order.", "Spin–orbit coupling is left out, which can move the gradients at and beside Pt. In our tests it moved some heavy elements' by next to nothing, and Bi's in Bi₂Se₃ by over half.", "We haven't compared a gradient at Pt with measurement, so the known error doesn't cover it."], "caution": "Some of these results are doubtful; see the notes after them.", "structure": {"cell": {"a": 3.893, "b": 7.413, "c": 9.779}, "sites": [["Ca", "2a", 0, 0, 0], ["Pt", "4j", 0.5, 0, 0.2456], ["Zn", "2d", 0.5, 0, 0.5], ["Zn", "8l", 0, 0.1869, 0.3534]], "relaxed_in": "r²SCAN", "starting_structure": "a calculated one from the Alexandria database"}, "values": {"sites": {"Ca": {"Vzz_1e21_V_per_m2": 4.09, "asymmetry": 0.07, "isotope": "43Ca", "quadrupole_coupling_size_MHz": 4.03, "highest_NQR_line_MHz": 0.863}, "Pt": {"Vzz_1e21_V_per_m2": 11.0, "asymmetry": 0.79, "Vzz_axis": "along a"}, "Zn1": {"Vzz_1e21_V_per_m2": -10.0, "asymmetry": 0.07, "isotope": "67Zn", "quadrupole_coupling_size_MHz": 29.5, "highest_NQR_line_MHz": 8.85}, "Zn2": {"Vzz_1e21_V_per_m2": -3.98, "asymmetry": 0.78, "isotope": "67Zn", "quadrupole_coupling_size_MHz": 11.7, "highest_NQR_line_MHz": 3.22}}}, "ground_state": {"method": "r²SCAN", "program": "dft", "energy_above_hull_meV_per_atom": 77, "magnetic_order": "none"}, "notes_on_the_results": {"notes": ["By Löwdin's projections in the DFT code, Pt's d orbitals hold 9.39 electrons, and dxy + dx²−y² − (dxz + dyz)/2 − dz² is −0.03, with z along the axis of Vzz. These counts move charge from anions to cations, so they compare only between sites with like neighbours, and to about 0.03 electron. A positive imbalance makes Vzz more positive, but uneven p orbitals, which aren't counted, often outweigh it.", "The gradient at Pt is what is left of large parts that cancel.", "At Ca, Zn1 and Zn2, a coarser mesh of k-points may change the gradient by up to a quarter, or by 0.04 × 10²¹ V/m² where it is small."]}, "run_times": {"this_property": ["r²SCAN single point with electric field gradients (8 atoms, 3,600 k-points): 97 s on 4 vCPUs (Intel Xeon).", "r²SCAN single point with electric field gradients on a coarser k-mesh as a check (8 atoms, 1,536 k-points): 73 s on 4 vCPUs (Intel Xeon).", "r²SCAN single point (8 atoms, 640 k-points): 30 s on 4 vCPUs (AMD EPYC).", "Together these used 13 vCPU-minutes."]}}